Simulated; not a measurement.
{"title": "CH₃* → CH₃(g), at a surface In atom on InP(111)A-2×2", "sort": "desorption of a radical", "process": "epitaxy on InP from the vapour, or its doping, pretreatment or contamination", "equation": "CH₃* → CH₃(g)", "surface": "InP(111)A-2×2: one In vacancy in each 2×2 unit. It is clean but for the reacting site. The site is two bonded surface atoms (In and P), of which the first bears CH₃ and the second nothing. The step takes place at the first of those two atoms. In the equation, * marks a group on the surface.", "series": [{"series": "desorption of a radical, as the face changes (reaction: CH₃* → CH₃(g); crystal: InP; cover of the other sites: none; other atom's group: nothing; at a surface In atom)", "what_changes": "the face", "here": "(111)A-2×2"}, {"series": "desorption of a radical, as the crystal changes (reaction: CH₃* → CH₃(g); face: (111)A-2×2; cover of the other sites: none; other atom's group: nothing)", "what_changes": "the crystal", "here": "InP, at a surface In atom"}, {"series": "desorption of a radical, as the reaction changes (crystal: InP; face: (111)A-2×2; cover of the other sites: none; other atom's group: nothing; at a surface In atom)", "what_changes": "the reaction", "here": "CH₃* → CH₃(g)"}], "method": {"slab": "The slab has 8 atomic layers, and was built at the bulk's r²SCAN+rVV10 lattice constants. Its lowest two layers are held, as is the underside's ending of H on three dangling bonds in four. The top's reconstruction and cover were chosen, and weren't tested against others. For this record DFT relaxed all but the 33 held atoms of the slab's 106 (In₄₅P₄₈CH₁₂), in a periodic cell of 14.42 by 14.42 Å at 60° (1.80 nm²) that is 27.5 Å high.", "dft": "Plane-wave PAW DFT in our DFT code, with a cutoff of 510 eV (around which the plane waves fade out), a 2×2 mesh of k-points shifted from Γ by 0.5 and 0.5 of a step, Gaussian smearing of 0.02 eV and a dipole correction. Each gas is one molecule in a box, at the same cutoff. Structures were converged on r²SCAN+rVV10's own forces, to 0.03 eV/Å unless a doubt says otherwise, by our optimiser, in which a learned potential only chooses the next point. Each energy is then a single point with a search for lower electronic states, magnetic ones included. The values in HSE06-D3(BJ), rev-vdW-DF2, RPBE and ωB97M-V are such single points on r²SCAN+rVV10's structures, and not those methods' own minima or saddles. RPBE has no dispersion term, so can put a state that dispersion binds, as it does a large adsorbed molecule, far too high. The values on a finer k-mesh are single points on the same structures. VASP 6.6.1 repeated r²SCAN+rVV10's single points, with its own PAW datasets and a cutoff of 600 eV.", "search": "Where a state's sites or forms were searched, that was done with the potential PET-MAD (PET-MAD-S 1.6, learned from r²SCAN without spin), with D3(BJ) added. DFT relaxed the lowest few, and its lowest is given, passing over any that were seen to have split or swapped atoms. A lower form may exist.", "warnings": "The optimiser's points go through the program's interface for dynamics, which can warn of a trajectory's energy whenever the search jumps to an unrelated structure. A real change of electronic state at a given structure shows against its single point, and is then listed as a doubt."}, "known_errors": ["Too few measurements were found to check this sort of step. Against the measured barrier to methyl's desorption from GaAs(001), whose face and coverage needn't be ours, r²SCAN+rVV10 was 0.37 eV too low (19% of its size). On the same structures the error was 0.26 eV (13%) in HSE06-D3(BJ), 0.36 eV (18%) in rev-vdW-DF2, 0.74 eV (38%) in RPBE.", "On our structures, mostly of non-metals, VASP's single points repeated 133 of r²SCAN+rVV10's barriers to 0.008 eV on average (1% of their mean size), and 159 reaction energies to 0.012 eV (1%). A finer k-mesh moved such values by under 0.01 eV on average (under 1%), and by 0.17 eV at most.", "Energies are electronic ones, extrapolated to no smearing, with no zero-point, thermal or entropy terms and no spin–orbit coupling. They hold for this slab and coverage, and the slab's size wasn't varied for this case."], "values": [{"quantity": "desorption energy", "definition": "The energy that it takes to break the In–C bond and carry the radical to the gas, with the surface relaxed before and after. No path between the two was calculated.", "eV": {"r²SCAN+rVV10": 1.02, "HSE06-D3(BJ)": 0.96, "rev-vdW-DF2": 1.17, "RPBE": 0.93, "r²SCAN+rVV10 on a finer k-mesh": 1.01}, "agreement": "The slab's 3 methods with dispersion agree on the sign, and span 0.21 eV, or 21% of r²SCAN+rVV10's value. RPBE, without dispersion, has the same sign as r²SCAN+rVV10."}], "states": {"about": "All of these are r²SCAN+rVV10's, unless a key names another method. An atom's number is its place in the cell, and a bonded neighbour is any atom within about 1.3 times the sum of the covalent radii, which at a saddle can be a mere contact. Atoms' moments are Hirshfeld's. A slab's gap and edges are those of the whole thin slab at its k-points, surface states and underside included, so they aren't the material's own. Those points omit Γ, so they can overstate even the slab's gap, and serve only to compare states. Where a molecule has no bound empty level, its LUMO is a state of its box. The dipole is the whole cell's, and is positive where its positive end is on top.", "each": [{"state": "the surface before", "formula": "In₄₅P₄₈CH₁₂", "forms_relaxed_by_dft": 2, "bonded_neighbours_Å": {"In4": "C103 2.17, P17 2.59, P13 2.59, P14 2.63", "C103": "H104 1.09, H105 1.09, H106 1.09, In4 2.17"}, "bader_charges_e": {"In4": 1.03, "C103": -0.36}, "moments_muB": {"cell": 1.0, "P13": 0.27, "P17": 0.26}, "gap_eV": {"r²SCAN+rVV10": 0.09, "HSE06-D3(BJ)": 0.32}, "band_edges_from_the_vacuum_eV": {"HSE06-D3(BJ)": {"highest_filled": -4.81, "lowest_empty": -4.49}}, "dipole_e_Å": -0.03, "positions_Å": "In4 9.65 4.17 18.54; P13 10.70 1.96 17.68; P14 7.19 4.16 17.61; P17 10.70 6.37 17.68; C103 9.50 4.17 20.71; H104 8.99 5.07 21.04; H105 8.94 3.29 21.04; H106 10.49 4.14 21.16"}, {"state": "the surface after", "formula": "In₄₅P₄₈H₉", "forms_relaxed_by_dft": 2, "bonded_neighbours_Å": {"In4": "P13 2.50, P17 2.50, P14 2.59"}, "bader_charges_e": {"In4": 0.82}, "gap_eV": {"r²SCAN+rVV10": 1.49, "HSE06-D3(BJ)": 1.88}, "band_edges_from_the_vacuum_eV": {"r²SCAN+rVV10": {"highest_filled": -4.51, "lowest_empty": -3.01}, "HSE06-D3(BJ)": {"highest_filled": -4.69, "lowest_empty": -2.81}}, "dipole_e_Å": 0.15, "positions_Å": "In4 9.79 4.16 17.79; P13 10.66 1.82 17.72; P14 7.21 4.16 17.61; P17 10.66 6.50 17.72"}, {"state": "CH₃ in the gas", "formula": "CH₃", "bonded_neighbours_Å": {"C1": "H4 1.08, H3 1.08, H2 1.08"}, "bader_charges_e": {"C1": -0.1}, "moments_muB": {"molecule": 1.0, "C1": 0.82}, "homo_lumo_gap_eV": {"r²SCAN+rVV10": 3.84, "HSE06-D3(BJ)": 4.4}}]}, "run_times": ["relaxations with the learned potential PET-MAD and D3(BJ), 2 runs (102 to 106 atoms): 32 to 43 s each on 8 vCPUs (AMD EPYC).", "r²SCAN+rVV10 relaxation in our DFT code, with the learned potential PET-MAD choosing the steps, 4 runs (102 to 106 atoms): 113 to 1,573 s each on 16 vCPUs (AMD EPYC, Intel Xeon).", "r²SCAN+rVV10 single point in our DFT code, with a search for lower electronic states, 4 runs (102 to 106 atoms): 218 to 862 s each on 16 vCPUs (AMD EPYC, Intel Xeon).", "rev-vdW-DF2 single point in our DFT code, with a search for lower electronic states, 2 runs (102 to 106 atoms): 225 to 290 s each on 16 vCPUs (AMD EPYC, Intel Xeon).", "RPBE single point in our DFT code, with a search for lower electronic states, 2 runs (102 to 106 atoms): 191 to 276 s each on 16 vCPUs (AMD EPYC, Intel Xeon).", "HSE06-D3(BJ) single point in our DFT code, with a search for lower electronic states, 2 runs (102 to 106 atoms): 28 to 33 s each on one H100.", "r²SCAN+rVV10 single point in our DFT code, with a search for lower electronic states (106 atoms): 872 s on 60 vCPUs (Intel Xeon).", "ωB97M-V single point in our DFT code, with a search for lower electronic states (102 atoms): 95 s on one H100.", "r²SCAN+rVV10 single point in our DFT code, with a search for lower electronic states (102 atoms): 255 s on 32 vCPUs (AMD EPYC).", "r²SCAN+rVV10 relaxation of a molecule in our DFT code, with the learned potential PET-MAD choosing the steps (4 atoms): 38 s on 8 vCPUs (AMD EPYC).", "r²SCAN+rVV10 single point of a molecule in our DFT code, with a search for lower electronic states, 2 runs (4 atoms): 19 to 26 s each on 8 vCPUs (AMD EPYC).", "rev-vdW-DF2 single point of a molecule in our DFT code, with a search for lower electronic states (4 atoms): 12 s on 8 vCPUs (AMD EPYC).", "RPBE single point of a molecule in our DFT code, with a search for lower electronic states (4 atoms): 8 s on 8 vCPUs (AMD EPYC).", "HSE06-D3(BJ) single point of a molecule in our DFT code, with a search for lower electronic states (4 atoms): 12 s on 8 vCPUs (AMD EPYC).", "ωB97M-V single point of a molecule in our DFT code, with a search for lower electronic states (4 atoms): 27 s on 8 vCPUs (AMD EPYC)."]}